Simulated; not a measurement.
{"material": "perovskite BaTiO₃ with 1 Ge for Ti in 8 formula units, stress-free", "wanted": "its permittivity, soft modes and gap, as a capacitor's dielectric", "series": ["perovskite BaTiO₃ with 1 M for Ti in 8 formula units, stress-free: M changes", "perovskite ATiO₃ with 1 Ge for Ti in 8 formula units, stress-free: A changes", "perovskite BaMO₃ with 1 Ge for M in 8 formula units, stress-free: M changes"], "method": "Plane-wave PAW DFT in VASP 6.6.1 (a patched build, r10), at 0 K and without spin, in a neutral periodic cell, Ba₈Ti₇GeO₂₄. It has a cutoff of 600 eV, mostly the GW potentials, a correction for Pulay stress, and 8 k-points, moved a quarter of a step off Γ. The learned potential PET-MAD searched for distortions from 34 shaken starts, and PBEsol relaxed its lowest 3 minima and went on from the lowest. Each functional relaxed the atoms and the lattice itself, and went on downhill wherever a vibration at Γ was unstable, alone or with a strain, whose stiffness was taken from the learned potential. So only distortions with this cell's period were tried. Force constants are by central differences: along all 117 directions in PBEsol, and along the soft and polar ones (11 in r²SCAN+rVV10 and 19 in the LDA) in the others, with PBEsol's between the rest. Optical permittivities and Born charges are by perturbation theory, which VASP doesn't have for meta-GGAs. So each permittivity that is labelled r²SCAN+rVV10 has that functional's structure and forces, but PBEsol's optical part and Born charges on that structure. For fields of 1 MV/cm, the atoms are relaxed at fixed strain under the field's forces on their zero-field Born charges, with the symmetry that the field leaves. Gaps are on a finer mesh through Γ. A hybrid's is for the r²SCAN+rVV10 structure, as PBEsol's gap there plus the hybrid's change from it on a coarse mesh. The dielectric-dependent hybrid is PBE0 with its share of exact exchange set to 1 over PBEsol's mean optical permittivity there. In r²SCAN+rVV10 the force on an atom of Ge has a numerical ripple as it crosses the real-space grid. That was measured by sliding the whole crystal rigidly, at one k-point, and taken off the force constants, though some of it remains in the structure and in the values in a field. ", "definitions": "Permittivities are relative and at fixed strain, for one domain with classical ions at 0 K, and have no part from moving walls, hopping defects or carriers. a, b and c are the conventional axes of the ideal perovskite structure, as this cell deforms them. Where it shears them, values along a, b and c are along the three perpendicular directions that lie nearest to them. A mean is a third of the trace. A numerical range is for every force constant being 0.1 eV/Å² stiffer or softer, and a permittivity is given as over a value where a direction that carries a dipole is too flat to resolve. The permittivity between two fields is the change in electric displacement over the change in field, each applied to the relaxed cell. An axis's soft mode is the lowest transverse vibration that gives at least a tenth of the ions' permittivity along it, or else the one that gives most. Where several give about a tenth, a slight change in the forces can change which that is. A negative frequency is an imaginary one. A polar distortion is one that allows a polarisation which the ions on their ideal sites wouldn't, and may be only a dopant's off-centring. Shifts are from the nearest ideal sites, less the anions' mean shift. Their polarisation has no part from the electrons, and includes that of the atoms that move around a dopant or vacancy, which isn't ferroelectricity. Space groups hold within 0.012 Å, and coordinations are Hoppe's effective ones. A cell's framework is the bonds of the cations on Ti's sites, up to 1.3 times each one's mean length. The cell counts as its phase while it keeps most of the ideal framework's bonds, gains few others, and keeps roughly its shape, so it may be tilted, distorted, or rebuilt around a dopant.", "known_errors": ["Against measurements, where the first method is judged by marks that were set beforehand. In these checks alone, a cell with any polar distortion counts as having a 1/ε of 0, since none of the measured crystals is ferroelectric.", "1/ε of titanates and KTaO₃ at room temperature, in r²SCAN+rVV10, PBEsol and the LDA: 5 values are off by a mean 46%, 61% and 32%, or with signs −43%, −61% and −12% (mark 20%). That misses. Scored again afterwards, with each polar cell's own permittivity: 5 values are off by a mean 36%, 42% and 32%, or with signs −33%, −41% and −12%.", "1/ε of rutile, titanates and BaZrO₃ under 50 K, in r²SCAN+rVV10, PBEsol and the LDA: 6 values are off by a mean 32%, 49% and 31%, or with signs −27%, −49% and −2.7% (mark 20%). That misses.", "1/ε between undoped oxides or their axes, in r²SCAN+rVV10, PBEsol and the LDA: 20 changes are off by 23%, 24% and 26% of their mean size (mark 50%); the sign is right in 20, 20 and 20 of 20 (mark 80%). That passes. Scored again afterwards, with each polar cell's own permittivity: 20 changes are off by 24%, 26% and 26% of their mean size; the sign is right in 20, 19 and 20 of 20.", "1/ε with doping or alloying, in rutile, perovskites and MgO, where Al in rutile has only a sign, in r²SCAN+rVV10, PBEsol and the LDA: 7 changes are off by 132%, 122% and 136% of their mean size (mark 50%); the sign is right in 8, 5 and 7 of 10 (mark 80%). That misses. Scored again afterwards, with each polar cell's own permittivity: 7 changes are off by 62%, 72% and 63% of their mean size; the sign is right in 8, 6 and 7 of 10.", "Whether a crystal, alloy or strained film is ferroelectric when cold, in r²SCAN+rVV10, PBEsol and the LDA: it's right in 17, 15 and 17 of 19 (mark 80%). That passes.", "SrTiO₃'s permittivity between ±1 MV/cm at room temperature, from a fit that is probably extrapolated, and which of two directions in rutile a field lowers more, in r²SCAN+rVV10, PBEsol and the LDA: 1 value is off by 39%, 54% and 17%, or with signs 39%, 54% and 17% (mark 30%); the sign is right in 1, 1 and 1 of 1 (mark 100%). That misses.", "Undoped oxides' soft modes at room temperature, in r²SCAN+rVV10, PBEsol and the LDA: 11 values are off by a mean 17%, 27% and 15%, or with signs −14%, −27% and −9% (mark 15%). That misses.", "Undoped oxides' lattice constants at room temperature, in r²SCAN+rVV10, PBEsol and the LDA: 12 values are off by a mean 0.2%, 0.3% and 1.2%, or with signs −0.2%, −0.3% and −1.2% (mark 0.5%). That passes.", "Undoped oxides' optical permittivity, which for the first method is PBEsol's on its structure, in r²SCAN+rVV10, PBEsol and the LDA: 7 values are off by a mean 15%, 16% and 15%, or with signs 15%, 16% and 15% (mark 10%). That misses.", "Undoped oxides' gaps, mostly optical ones, in HSE06, the dielectric-dependent hybrid, r²SCAN+rVV10, PBEsol and the LDA: 18 values are off by a mean 8%, 6%, 29%, 42% and 40%, or with signs −2.6%, 3.0%, −29%, −42% and −40% (mark 10%); 11 changes are off by 38%, 20%, 38%, 48% and 43% of their mean size (mark 50%); the sign is right in 10, 11, 10, 9 and 10 of 11 (mark 80%). That passes.", "A ferroelectric cell's permittivity is that of one frozen domain. So a dopant or strain that makes it more polar can lower it here, and yet raise it at room temperature, by bringing the Curie point nearer. No such permittivity has a check against measurements.", "A finer k-mesh moved a soft mode's force constant by up to 0.1 eV/Å² in rutile, anatase and SrTiO₃, which is about 3% of a permittivity of 100, and 30% of one of 1,000. Equivalent axes can differ by as much. Four cases were repeated whole on finer meshes, which moved their gaps by under 1%.", "In the first 63 repeats in Quantum ESPRESSO, with other potentials, PBEsol's 1/ε differed by a median 3%. Soft crystals differed more: KTaO₃'s permittivity was about 330 here and 2,500 there, and BaO's 109 and 75.", "A doped cell is one arrangement, and not an average over them. So the arrangement, and the cell's shape, can decide the sign of a change, and of a trend with the share.", "The learned potential slightly favours polar forms. Of the first 135 cells that were searched again from another seed, two ended lower, by 1 and 4 meV per formula unit. "], "doubts": ["Some of these results are doubtful; see the notes after them."], "static_permittivity_along_a_b_c": {"r²SCAN+rVV10": [66.6, 66.6, 66.6], "PBEsol": [74.3, 74.3, 74.3], "LDA": [113, 113, 113]}, "mean_static_permittivity": {"r²SCAN+rVV10": 66.6, "PBEsol": 74.3, "LDA": 113}, "principal_static_permittivities": {"r²SCAN+rVV10": [46.6, 76.7, 76.7], "PBEsol": [52.8, 85.0, 85.0], "LDA": [77.4, 131, 131]}, "optical_permittivity_along_a_b_c": {"PBEsol on the r²SCAN+rVV10 structure": [5.93, 5.93, 5.93], "PBEsol": [5.98, 5.98, 5.98], "LDA": [6.18, 6.18, 6.18]}, "along c (the most polarisable axis in PBEsol)": {"static_permittivity's_numerical_range": {"r²SCAN+rVV10": [64.7, 68.7], "PBEsol": [72.0, 76.7], "LDA": [109, 118]}, "permittivity_between_fields_of_±1_MV_per_cm": {"r²SCAN+rVV10": 242, "PBEsol": 239, "LDA": 206}, "polarisation_gained_in_each_field_uC_per_cm2": {"r²SCAN+rVV10": [4.77, 37.95], "PBEsol": [5.22, 36.84], "LDA": [6.7, 29.52]}, "energy_stored_in_each_field_J_per_cm3": {"r²SCAN+rVV10": [2.23, 3.59], "PBEsol": [2.44, 3.52], "LDA": [3.0, 3.66]}}, "soft_mode_along_a_b_c_per_cm": {"r²SCAN+rVV10": [181, 181, 181], "PBEsol": [167, 167, 167], "LDA": [134, 134, 134]}, "its_share_of_the_ions'_permittivity": {"r²SCAN+rVV10": [0.17, 0.17, 0.17], "PBEsol": [0.32, 0.32, 0.32], "LDA": [0.54, 0.54, 0.54]}, "the_cell's_lowest_and_highest_optical_vibration_per_cm": {"PBEsol": [93, 767]}, "gap_eV": {"r²SCAN+rVV10": 2.68, "PBEsol": 2.26, "LDA": 2.08, "HSE06": 3.8, "dielectric-dependent hybrid": 3.81}, "dielectric-dependent_hybrid's_share_of_exact_exchange": 0.169, "space_group": {"r²SCAN+rVV10": "R3m, with a polar distortion", "PBEsol": "R3m, with a polar distortion", "LDA": "R3m, with a polar distortion"}, "a_b_c_A": {"r²SCAN+rVV10": [3.988, 3.988, 3.988], "PBEsol": [3.974, 3.974, 3.974], "LDA": [3.934, 3.934, 3.934]}, "angles_deg": {"r²SCAN+rVV10": [90.1, 90.1, 89.9], "PBEsol": [90.1, 90.1, 89.9], "LDA": [90.0, 90.0, 90.0]}, "volume_per_formula_unit_A3": {"r²SCAN+rVV10": 63.42, "PBEsol": 62.77, "LDA": 60.89}, "mean_polar_shift_of_Ti_along_a_b_c_A": {"r²SCAN+rVV10": [-0.085, -0.085, 0.085], "PBEsol": [-0.079, -0.079, 0.079], "LDA": [-0.054, -0.054, 0.054]}, "polarisation_of_the_ions'_shifts_by_formal_charges_uC_per_cm2": {"r²SCAN+rVV10": 17.4, "PBEsol": 16.6, "LDA": 11.5}, "mean_angle_at_the_anions_that_join_octahedra_deg": {"r²SCAN+rVV10": 174.2, "PBEsol": 174.4, "LDA": 176.1}, "what_explains_them_in_r²SCAN+rVV10": {"by_element": {"Ba": {"mean_bond_A": 2.818, "shortest_bond_A": 2.771, "coordination": 11.9, "largest_shift_A": 0.08, "mean_PBEsol_born_charge_along_a_b_c_e": [2.79, 2.79, 2.79]}, "Ti": {"mean_bond_A": 1.963, "shortest_bond_A": 1.876, "coordination": 5.4, "largest_shift_A": 0.16, "mean_PBEsol_born_charge_along_a_b_c_e": [6.31, 6.31, 6.31]}, "Ge": {"mean_bond_A": 1.959, "shortest_bond_A": 1.936, "coordination": 6.0, "largest_shift_A": 0.06, "mean_PBEsol_born_charge_along_a_b_c_e": [5.41, 5.41, 5.41]}, "O": {"largest_shift_A": 0.05, "mean_PBEsol_born_charge_along_a_b_c_e": [-3.0, -3.0, -3.0]}}, "framework's_bonds": {"ideal": 48, "lost": 0, "new": 0}, "valence_edge": {"over_the_mean_potential_at_the_oxygen_cores_eV": 122.08, "elements'_shares": {"O": 0.99}}, "conduction_edge": {"over_the_mean_potential_at_the_oxygen_cores_eV": 124.76, "elements'_shares": {"Ti": 0.9, "O": 0.09}}}, "changes": {"from": "perovskite BaTiO₃, stress-free", "1000 over the mean static permittivity": {"r²SCAN+rVV10": -5.5, "PBEsol": -4.4, "LDA": -2.4, "methods_agree_on_the_sign": "yes"}, "the permittivity between fields of ±1 MV/cm along the most polarisable axis": {"r²SCAN+rVV10": 188.6, "PBEsol": 172.6, "LDA": -53.0, "methods_agree_on_the_sign": "no"}, "the gap, in eV": {"r²SCAN+rVV10": -0.07, "PBEsol": -0.06, "LDA": -0.05, "HSE06": -0.07, "dielectric-dependent hybrid": -0.07, "methods_agree_on_the_sign": "yes"}}, "r²SCAN+rVV10_structure": {"cell_A": [[7.976, 0.006, -0.006], [0.006, 7.976, -0.006], [-0.006, -0.006, 7.976]], "fractional_positions": {"Ba": "0.9995 0.9995 0.0005; 0.9990 0.9990 0.5034; 0.9990 0.4966 0.0010; 0.9982 0.4968 0.5032; 0.4966 0.9990 0.0010; 0.4968 0.9982 0.5032; 0.4968 0.4968 0.0018; 0.4971 0.4971 0.5029", "Ti": "0.2417 0.2417 0.2527; 0.2417 0.7412 0.2588; 0.2417 0.7473 0.7583; 0.7412 0.2417 0.2588; 0.7473 0.2417 0.7583; 0.7418 0.7418 0.2582; 0.7412 0.7412 0.7583", "Ge": "0.2484 0.2484 0.7516", "O": "0.2514 0.2514 0.9943; 0.0067 0.2528 0.2489; 0.2528 0.0067 0.2489; 0.2513 0.2513 0.5026; 0.0057 0.2514 0.7486; 0.2514 0.0057 0.7486; 0.2528 0.7511 0.9933; 0.0070 0.7529 0.2471; 0.2528 0.5052 0.2489; 0.2528 0.7511 0.4948; 0.0067 0.7511 0.7472; 0.2513 0.4974 0.7487; 0.7511 0.2528 0.9933; 0.5052 0.2528 0.2489; 0.7529 0.0070 0.2471; 0.7511 0.2528 0.4948; 0.4974 0.2513 0.7487; 0.7511 0.0067 0.7472; 0.7529 0.7529 0.9930; 0.5061 0.7528 0.2472; 0.7528 0.5061 0.2472; 0.7528 0.7528 0.4939; 0.5052 0.7511 0.7472; 0.7511 0.5052 0.7472"}}, "notes_on_the_results": {"doubts": ["In r²SCAN+rVV10, PBEsol and the LDA a field of 1 MV/cm seems to switch the cell to another polarisation or form, which may even lie slightly lower, so the permittivity between the fields includes that jump, and may not be reversible.", "In r²SCAN+rVV10, PBEsol and the LDA the cell is polar, so its permittivity may be a frozen ferroelectric's, and far from that at room temperature."]}, "run_times": ["a search with the learned potential PET-MAD (40 atoms): 282 s on 16 vCPUs (AMD EPYC).", "PBEsol relaxation in VASP, 4 runs (40 atoms): 310 to 1,115 s each on 32 vCPUs (AMD EPYC, Intel Xeon).", "PBEsol forces on displaced atoms in VASP, 3 runs (40 atoms): 1,961 to 2,185 s each on 32 vCPUs (AMD EPYC, Intel Xeon).", "r²SCAN+rVV10 relaxation in VASP (40 atoms): 1,187 s on 32 vCPUs (Intel Xeon).", "PBEsol permittivity and Born charges by perturbation theory in VASP, 2 runs (40 atoms): 2,288 to 3,446 s each on 32 vCPUs (AMD EPYC).", "r²SCAN+rVV10 forces on displaced atoms in VASP, 3 runs (40 atoms): 709 to 1,263 s each on 32 vCPUs (AMD EPYC, Intel Xeon).", "r²SCAN+rVV10 forces on a crystal that slides across the grid in VASP (40 atoms): 835 s on 16 vCPUs (AMD EPYC).", "r²SCAN+rVV10 relaxation under constant forces in VASP, 6 runs (40 atoms): 1,673 to 2,366 s each on 32 vCPUs (AMD EPYC, Intel Xeon).", "r²SCAN+rVV10 levels on a fine mesh in VASP (40 atoms): 1,142 s on 32 vCPUs (AMD EPYC).", "PBEsol relaxation under constant forces in VASP, 2 runs (40 atoms): 550 to 996 s each on 32 vCPUs (AMD EPYC, Intel Xeon).", "PBEsol levels on a fine mesh in VASP, 2 runs (40 atoms): 667 to 785 s each on 32 vCPUs (AMD EPYC).", "LDA relaxation in VASP (40 atoms): 481 s on 32 vCPUs (AMD EPYC).", "LDA forces on displaced atoms in VASP, 4 runs (40 atoms): 171 to 796 s each on 32 vCPUs (AMD EPYC, Intel Xeon).", "LDA permittivity and Born charges by perturbation theory in VASP (40 atoms): 2,464 s on 32 vCPUs (AMD EPYC).", "LDA relaxation under constant forces in VASP, 2 runs (40 atoms): 454 to 1,199 s each on 32 vCPUs (AMD EPYC, Intel Xeon).", "LDA levels on a fine mesh in VASP (40 atoms): 357 s on 32 vCPUs (Intel Xeon).", "HSE06 single point in VASP (40 atoms): 987 s on 32 vCPUs (AMD EPYC).", "dielectric-dependent hybrid single point in VASP (40 atoms): 1,144 s on 32 vCPUs (AMD EPYC)."]}